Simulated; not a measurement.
{"formula": "LaY7O12", "space_group": "I2_12_12_1", "property": "vacancy", "of": {"defect": "Y vacancy", "site": ["Y", "4a", 0.7786, 0, 0.25], "charge": 0}, "method": {"name": "r²SCAN supercell, relaxed in a fixed cell", "program": "dft", "known_error": "In 25 pure metals the vacancy's energy was 0.3 eV from the measured one on average and up to 1.1 eV off, and five vacancies other than O's in compounds with a gap were 0.2 to 1.1 eV too low; no alloy or metallic compound was checked, and of magnetic compounds only two oxides, whose O vacancies were 0.3 and 0.9 eV too high."}, "notes": ["It is in a supercell of 80 atoms that repeats every 10.7 Å.", "In the compound the chemical potential of Y is at most its element's, and wherever it is lower, the vacancy costs less by as much.", "Only the neutral defect was calculated, though in a crystal with a gap a charged one may cost less.", "An element's sites are numbered in the order in which the structure lists them.", "The remaining notes are on the crystal's structure and ground state.", "The gap in r²SCAN is typically 20 to 30% too narrow, by our tests."], "caution": "Some of these results are doubtful; see the notes after them.", "values": {"formation_energy_with_its_atom_put_in_its_element_eV": 13.31, "the_same_with_no_atom_moved_eV": 15.62, "element_as": "hcp Y (space group P6_3/mmc, ferromagnetic in r²SCAN, unlike the real metal; the moments lower that metal by about 40 meV per Y atom)", "change_of_net_moment_muB": 1.0}, "structure": {"cell": {"a": 10.697, "b": 10.707, "c": 10.721}, "sites": [["La", "4c", 0, 0.25, 0.2214], ["Y", "4a", 0.2852, 0, 0.25], ["Y", "4a", 0.7786, 0, 0.25], ["Y", "4b", 0.25, 0.214, 0], ["Y", "4b", 0.25, 0.7178, 0], ["Y", "4c", 0, 0.25, 0.7172], ["Y", "8d", 0.0025, 0.4989, 0.9955], ["O", "8d", 0.0977, 0.141, 0.869], ["O", "8d", 0.104, 0.3658, 0.3765], ["O", "8d", 0.1289, 0.4001, 0.6432], ["O", "8d", 0.1335, 0.0897, 0.134], ["O", "8d", 0.1394, 0.1305, 0.5988], ["O", "8d", 0.146, 0.3711, 0.0971]], "relaxed_in": "r²SCAN", "starting_structure": "a guess, made by putting other elements into another crystal's structure, and relaxing or resizing it with learned potentials"}, "ground_state": {"method": "r²SCAN", "program": "dft", "energy_above_hull_meV_per_atom": 13, "magnetic_order": "none"}, "notes_on_the_results": {"notes": ["Those differ slightly, which adds to the error of any difference between the runs, and can by itself fail a check.", "Of the sites that DFT relaxed, the cheapest is Y2.", "Relaxing moves the nearest atoms: 6 O by between 0.24 Å inwards and 0.44 Å outwards. That counts only the distance from the site, and the whole move is up to 0.95 Å. The distances that shorten by 0.4 Å or more, to under 3.6 Å, are 1 O–O from 3.13 to 1.33 Å, 2 O–Y from 4.15 to 3.40 Å, 2 O–Y from 4.00 to 3.44 Å, 2 O–Y from 4.26 to 3.51 Å and 4 O–O from 3.50 to 3.06 Å.", "The crystal's gap in r²SCAN is 4.31 eV, and the vacancy leaves 1.0 empty states in it, about 1.1 eV above the valence band. Its filled levels lie up to about 0.2 eV above the valence band.", "Many real oxides, nitrides and halides trap a hole on one or two anions beside a cation's vacancy, and a functional without exact exchange tends to spread it. So such a vacancy's empty levels may lie much deeper in the gap, and nothing here shows that it is a shallow acceptor.", "A learned potential (PET-OMat) gave DFT its first guesses. It also pushed the atoms around this vacancy to look for other minima, and the lowest that it reached in that way led DFT to the form that counts. Such a search can miss a still lower one. 21 further starting structures for DFT, on three of the sites, had a new bond between two of the vacancy's anions, or one anion moved into the empty site. Those gave no clearly lower form. Also relaxed: Y3 from a pushed guess, 0.07 eV higher (its largest move is O's 0.88 Å and its shortest new contact is O–O at 1.34 Å); Y1 from a pushed guess, 0.39 eV higher (its largest move is O's 0.97 Å and its shortest new contact is O–O at 1.33 Å); Y4 from a pushed guess, 0.58 eV higher (its largest move is O's 0.97 Å and its shortest new contact is O–O at 1.33 Å); Y5 from a pushed guess, 0.70 eV higher; Y6 from a pushed guess, 0.81 eV higher; Y2 from a starting structure with bonded anions, 0.90 eV higher; Y3 from a starting structure with bonded anions, 0.98 eV higher; Y1 from a starting structure with bonded anions, 1.03 eV higher; Y2 from a starting structure with bonded anions, 1.19 eV higher; Y3 from its first guess, 1.23 eV higher; Y6 from its first guess, 1.23 eV higher; Y2 from its first guess, 1.27 eV higher; and 10 more."]}, "run_times": {"this_property": ["The learned potential PET-OMat, relaxations of a supercell with a vacancy (79 atoms, 6 defect positions): 2.1 min on 16 vCPUs (Intel Xeon).", "r²SCAN relaxation in a fixed cell, 75 runs (4 k-points): from 16 s (79 atoms, 5 steps) to 4.7 min (79 atoms, spin-polarised, 12 steps) on 16 vCPUs, summing to 81 min.", "r²SCAN single point, 91 runs: from 14 s (79 atoms, 4 k-points, spin-polarised) to 2.2 min (79 atoms, 3×3×3 k-mesh, spin-polarised) on 16 vCPUs, summing to 53 min.", "r²SCAN single point (40 atoms, 2×2×2 k-mesh): 9 s on 4 vCPUs (AMD EPYC).", "r²SCAN single point, 2 runs (79 atoms, 4 k-points, spin-polarised): 2.3 to 3.2 min each on 16 vCPUs (Intel Xeon).", "Together these used 38 vCPU-hours.", "Its runs, timed or not, include those on the perfect crystal, but not any shared ones behind its element's energy."]}}